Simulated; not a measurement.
{"formula": "Y3Ga5", "space_group": "Pnma", "property": "surface energy and work function", "of": {"face": "(1 1 0)", "termination": "Ga, with half a plane of Ga at 0.36 Å, Ga at 0.64 Å and YGa at 1.43 Å beneath it as cut"}, "method": {"name": "r²SCAN on a slab", "program": "dft", "known_error": "In our r²SCAN tests, work functions were 0.2 eV too low on average and up to 0.7 (37 faces of 16 crystals), and five elements' mean surface energies within 21% of measurement; compounds' are untested."}, "notes": ["The surface stress is rough: in our test on one face of a metal, it went from 0.8 to 1.9 N/m with the mesh and the thickness.", "The cut isn't flat, but goes round some atoms.", "The cut breaks 24.0 Y–Ga (2.94 to 3.32 Å), 10.9 Ga–Ga (2.62 to 2.88 Å) and 2.2 Y–Y (3.68 Å) bonds per nm², for the two new faces together.", "The slab is bare and stoichiometric. A learned potential (PET-OMat) chose its cut and starting positions, from which r²SCAN relaxed it. A reconstruction may have been missed, and no other thickness was tried."], "caution": "The crystal's structure or ground state is in some doubt; see the notes after the results.", "structure": {"cell": {"a": 11.437, "b": 9.62, "c": 6.13}, "sites": [["Y", "4c", 0.0785, 0.25, 0.149], ["Y", "8d", 0.1489, 0.5115, 0.6118], ["Ga", "4c", 0.0043, 0.25, 0.6286], ["Ga", "4c", 0.2539, 0.25, 0.819], ["Ga", "4c", 0.3031, 0.25, 0.4058], ["Ga", "8d", 0.0892, 0.5553, 0.1284]], "relaxed_in": "r²SCAN", "starting_structure": "a calculated one from the Materials Cloud three-dimensional crystals database, as copied in the data set Massive Atomic Diversity", "slab": {"atoms": 64, "thickness_A": 14.7, "surface_cell": {"a": 6.13, "b": 14.94, "gamma": 90.0}}}, "values": {"surface_energy_J_per_m2": 1.26, "work_function_eV": 4.15, "tensile_surface_stress_averaged_over_directions_N_per_m": 1.0, "outer_atoms_move_out_from_slab_middle_A": {"Ga": 0.02}}, "ground_state": {"method": "r²SCAN", "program": "dft", "energy_above_hull_meV_per_atom": 30, "magnetic_order": "none"}, "notes_on_the_results": {"notes": ["Another cut of this face gives 1.27 J/m².", "The remaining notes are on the crystal's structure and ground state.", "Learned potentials relaxed some other structures of this formula and put them higher, and DFT didn't calculate them, so one may still be lower."]}, "run_times": {"this_property": ["The learned potential PET-OMat, first guess at the structure, which DFT may not use (32 atoms): 11 s on 4 vCPUs (AMD EPYC).", "The learned potential PET-OMat, screening and relaxations of candidate slabs, 5 runs: from 38 s (at most 112 atoms, 1 face) to 4.9 min (at most 112 atoms, 12 faces) on 16 vCPUs, summing to 11 min.", "r²SCAN relaxation in a fixed cell, 5 runs (cell with vacuum): from 55 s (32 atoms, 24 k-points, 5 steps) to 5.4 min (64 atoms, 24 k-points, 7 steps) on 16 vCPUs (Intel Xeon), summing to 14 min.", "r²SCAN single point, 8 runs: from 25 s (32 atoms, 54 k-points, cell with vacuum) to 4.4 min (64 atoms, 45 k-points, cell with vacuum) on 16 vCPUs, summing to 12 min.", "Together these used 9.7 vCPU-hours.", "These runs were for 5 cuts of its faces together."]}}